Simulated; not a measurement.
{"formula": "V2Pd6Au", "space_group": "C2/m", "property": "magnetic ground state among collinear orders", "method": {"name": "r²SCAN", "program": "dft", "known_error": "On metals of V to Ni other than oxides and halides in our tests, it told rightly whether a magnet has a net moment or is an antiferromagnet in 82 of 96, made strong magnets' net moments 14% too large on average, and gave moments to 13 of 22 that have no magnetic order. Its competing phases and elements may have used any of our builds. Put on one zero, their energies agreed within 0.13 meV per atom in nine of ten, but about one magnetic run in fifty ended in another state."}, "notes": ["The moments are spins alone, and a site's is that within a sphere whose radius is about 0.4 of its atom's shortest bond.", "A label such as Pd2 counts that element's sites, in the structure's order.", "The values with spin–orbit coupling rest on a further run, with no atom moved and the spins started along c. All the others leave it out.", "Plain r²SCAN's moments in the antiferromagnetic metals that we tested were about right where the measured ones are large, but 1 to 2 μB too high where those are about 2 μB or less. Plain r²SCAN also gives moments, small or large, to many metals that have no magnetic order."], "caution": "Some of these results are doubtful; see the notes after them.", "values": {"magnetic_order": "antiferromagnetic", "kind_of_order_is_decided_in_this_method": true, "net_moment_μB_per_formula_unit": 0.0, "site_moments_μB": {"V": [1.77, -1.77], "Pd2": [0.05, -0.05]}, "with_spin_orbit": {"sizes_of_spin_moments_μB": {"V": 1.76}}, "without_it_on_the_same_k_points": {"sizes_of_spin_moments_μB": {"V": 1.76}}, "list_of_orders": [{"order": "the ground state's order (spins opposed in all of the V–V pairs at 3.91 Å, all at 4.09 Å, none at 6.00 Å and all at 6.16 Å)", "energy_meV_per_magnetic_atom": -34}, {"order": "spins opposed in all of the V–V pairs at 3.91 Å, all at 4.09 Å, all at 6.00 Å and none at 6.16 Å", "energy_meV_per_magnetic_atom": -32}, {"order": "spins opposed in all of the V–V pairs at 3.91 Å, none at 4.09 Å, none at 6.00 Å and all at 6.16 Å", "energy_meV_per_magnetic_atom": -29}, {"order": "spins opposed in all of the V–V pairs at 3.91 Å, all at 4.09 Å, none at 6.00 Å and none at 6.16 Å", "energy_meV_per_magnetic_atom": -27}, {"order": "parallel spins", "energy_meV_per_magnetic_atom": 0}]}, "structure": {"cell": {"a": 8.778, "b": 3.893, "c": 8.287, "beta": 108.51}, "sites": [["V", "4i", 0.3254, 0, 0.7658], ["Pd", "4i", 0.0015, 0, 0.3316], ["Pd", "4i", 0.3312, 0, 0.4431], ["Pd", "4i", 0.3328, 0, 0.1114], ["Au", "2a", 0, 0, 0]], "relaxed_in": "r²SCAN", "starting_structure": "a calculated one from the Alexandria database"}, "ground_state": {"method": "r²SCAN", "program": "dft", "energy_above_hull_meV_per_atom": 10}, "notes_on_the_results": {"notes": ["By their coarse meshes of k-points, the list's energies can be several meV off.", "Spins are opposed in all of the V–V pairs at 3.89 Å and in all at 4.11 Å. The spins form (110) layers 1.2 to 2.3 Å apart, two up and two down.", "This is the lowest state found from 14 collinear starts. The list's distances and energies, per V, are from rougher runs with fewer k-points, on the structure relaxed from parallel spins. With the two compared states relaxed and with the full k-points, this state lies 38 meV per V below parallel spins. The list leaves out further states, from −24 up."]}}